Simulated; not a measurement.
{"formula": "Ca3Pd7As4", "space_group": "C2/m", "property": "plasma frequency and Fermi velocity", "method": {"name": "r²SCAN", "program": "The DFT code and BoltzTraP2 26.3.1", "known_error": "In our tests on 28 metals, its plasma frequencies missed the measured ones by 13% in the median and were mostly too high, most of all in the magnets Fe and FeSn, at 1.7 and 2.6 times the measured."}, "notes": ["BoltzTraP2 interpolated the bands from 614 irreducible k-points. The sums over the Fermi surface are at 300 K, without spin–orbit coupling. The plasma frequency is Drude's, unscreened. All electrons are taken to have one mean free path λ, which isn't calculated. Correlations that make electrons heavier are left out."], "values": {"plasma_frequency_eV": 2.65, "rms_fermi_velocity_1e5_m_per_s": 3.27, "resistivity_times_mean_free_path_1e-16_ohm_m2": 25.1, "lowest_plasma_frequency_eV": 2.12, "highest_plasma_frequency_eV": 3.3, "resistivity_times_mean_free_path_along_best_axis_1e-16_ohm_m2": 16.1, "resistivity_times_mean_free_path_along_worst_axis_1e-16_ohm_m2": 38.8}, "structure": {"cell": {"a": 15.755, "b": 4.126, "c": 9.575, "beta": 125.65}, "sites": [["Ca", "2a", 0, 0, 0], ["Ca", "4i", 0.3279, 0, 0.3306], ["Pd", "2c", 0, 0, 0.5], ["Pd", "4i", 0.1724, 0, 0.421], ["Pd", "4i", 0.3038, 0, 0.9695], ["Pd", "4i", 0.4879, 0, 0.7192], ["As", "4i", 0.1064, 0, 0.8215], ["As", "4i", 0.333, 0, 0.7341]], "relaxed_in": "r²SCAN", "starting_structure": "a calculated one from the Alexandria database"}, "ground_state": {"method": "r²SCAN", "program": "dft", "energy_above_hull_meV_per_atom": 2, "magnetic_order": "none"}, "notes_on_the_results": {"notes": ["The plasma frequency is 3.30 eV along b, 2.37 at 4° from a and 2.12 at 4° from the normal to the ab plane, with a root mean square of 2.65. On their own k-mesh, these sums have 0.45 states per eV and atom at the Fermi level.", "The resistivity times λ is 16.1 × 10⁻¹⁶ Ω m² along b, 31.9 at 5° from a and 38.8 at 5° from the normal to the ab plane, with a harmonic mean of 25.1."]}, "run_times": {"this_property": ["r²SCAN single point with band energies, 5 runs (14 atoms, 200 k-points): from 17 s (bands at 85 k-points) to 47 s (bands at 320 k-points) on 16 vCPUs (AMD EPYC), summing to 2.7 min.", "BoltzTraP2, band interpolation and Boltzmann transport, 3 runs (14 atoms, 7 bands): from 2 s (85 irreducible k-points) to 4 s (614 irreducible k-points) on 4 vCPUs (Intel Xeon), summing to 8 s.", "Together these used 44 vCPU-minutes."]}}